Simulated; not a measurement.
{"material": "amorphous SiO₂/largely crystalline HfO₂ with an oxide layer of 50% Dy and 50% Po", "family": "dipole layers between amorphous silica and largely crystalline hafnia", "design": {"dopant": "Dy", "codopant": "Po", "share": 50}, "added_cations_1e14_per_cm2": {"Dy": 3.63, "Po": 3.63}, "method": "Learned potentials made this structure. NEP89 quenched the two films, and PET-MAD relaxed them, and then, with every mass set to 25 u, melted the middle of the stack at 5000 K, held it at 3200 K for 4.5 ps, cooled it to 1400 K in 9 ps and then to 100 K, and relaxed it. r²SCAN in our DFT code at 500 eV (PAW, Γ point, dipole correction) then relaxed it for up to 12 steps, towards 0.12 eV/Å. Atoms tagged 0 stayed where the potentials put them, and those tagged 2 moved as one body. The undoped stacks' and crystalline oxides' values were calculated beforehand in our DFT code, with the same PAW files. A threshold shift is the vacuum step of a blank, which is the same stack with a layer of HfO₂, less this stack's. The learned potential is poor for open 4f shells, so it melted Y in place of Dy, and only the DFT relaxation tells the two apart. There Dy is trivalent, with its 4f electrons held in the core, so their levels are left out of the gap.", "check_against_measurements": "This method missed its check: for six elements, differences between mean shifts were 0.32 V off, where 0.25 was allowed and predicting no change gives 0.44. That supports a large change's direction, and not its size. The other quantities are unchecked. Measured with Dy alone, in other stacks: about −0.25 V from a 1 nm cap, of which an unknown share reached the interface (Van Elshocht et al., Journal of Vacuum Science and Technology B 27, 209, 2009). No measured shift was compared for Po.", "limits": "There is no silicon channel, gate metal or fixed charge, and the layer was put at the interface by hand. The potentials have no explicit long-range electrostatics. PET-MAD's energies favour large dipoles more than r²SCAN's do, so it probably exaggerates differences between layers. The slab's free faces can set its gap. The melt's height is fixed by an assumed volume for each oxide, which the added thickness mostly repeats.", "note": "This is one small glass. Its step scatters from glass to glass by 0.6 to 1.2 V, depending on the layer, so only the mean of many is a prediction. A state's shares are as our DFT code divides it among the atoms, and another division would give other shares.", "caution": "Some of these results are doubtful; see the notes after them.", "zero_of_the_shifts": "The blank only adds HfO₂ to HfO₂, which should shift nothing, yet its vacuum step lies 0.26 ± 0.05 V from that of the stack with no layer, for an unknown cause. So the zero of these shifts is unsure by about that much, and those from the blank were mostly more negative than the measured ones.", "threshold_shift_of_all_cells_V": {"mean": -0.681, "standard_error": 0.073, "cells": 126, "mean_from_the_stack_with_no_layer": -0.402}, "r2SCAN": {"vacuum_step_hafnia_less_silica_eV": -0.741, "slab_gap_eV": 3.329, "highest_filled_state_shares": {"O": 0.95, "Si": 0.0, "Hf": 0.05, "Dy": 0.0, "Po": 0.0}, "lowest_empty_state_shares": {"O": 0.49, "Si": 0.02, "Hf": 0.02, "Dy": 0.02, "Po": 0.45}, "threshold_shift_V": -1.182, "largest_force_left_eV_per_angstrom": 0.12, "dopants": {"Dy": {"effective_coordination_number": 5.24, "oxygen_bond_angstrom": 2.26, "share_of_its_oxygens_on_Si": 0.4, "share_of_its_oxygens_on_Hf": 0.65}, "Po": {"effective_coordination_number": 3.54, "oxygen_bond_angstrom": 2.063, "share_of_its_oxygens_on_Si": 0.67, "share_of_its_oxygens_on_Hf": 0.33}}, "Si_O_Si_bridges": 38, "oxygens_on_one_Si": 20, "O_O_bonds": 0}, "structure_from_the_learned_potentials": {"cell_angstrom": [10.5, 10.5, 29.0], "elements": "O O O O O Si O Si O O O O Si O Si O Si O Si O O O O Si O Si Si Si O Si O O O Si O Si Si O Si Si O O Si O O Si O Si O O O O O O O Si Si O O O O Si O O O O O O Si O O Si O O O O Hf O Hf Hf Hf Hf O O O O O O O Hf O O O O O O Hf O Hf Hf O O O O O O Hf O O O O Hf O Hf O O O Hf O Hf O O O O Hf O O O O O Hf Hf Hf O O Hf Hf O O Hf O Hf Hf Hf O O O Dy Dy Dy Po O O O Po O O O O O Po Po O Dy O O", "tags": "1110100010101001100111111110100100011111110100100011001110100000010000101121112222212122212111212212111121221121212122222211221222121111121121121111111111111111111111", "positions_angstrom": [[3.913, 1.859, 9.865], [2.636, 7.635, 9.644], [6.635, 5.696, 12.023], [7.817, 4.798, 7.828], [1.543, 5.405, 10.423], [1.522, 1.25, 6.077], [5.402, 3.393, 7.571], [4.64, 0.647, 6.208], [6.164, 10.334, 12.928], [2.52, 8.545, 5.257], [4.171, 4.436, 9.663], [1.077, 5.396, 6.558], [4.5, 0.475, 9.265], [9.558, 6.74, 7.789], [8.636, 4.002, 6.672], [9.006, 9.643, 10.859], [1.696, 6.973, 10.758], [3.071, 0.876, 5.963], [10.462, 2.067, 8.431], [2.427, 7.231, 12.217], [0.255, 7.688, 10.654], [7.55, 6.697, 9.645], [3.793, 9.971, 11.968], [0.356, 4.314, 10.423], [9.417, 1.122, 9.19], [10.404, 4.574, 13.431], [5.38, 9.674, 11.689], [1.106, 8.886, 5.975], [8.486, 7.457, 11.988], [4.436, 5.568, 5.576], [0.708, 10.421, 5.514], [0.738, 2.993, 9.567], [4.964, 9.688, 5.575], [10.241, 6.297, 6.37], [1.336, 2.779, 5.472], [3.755, 8.436, 16.064], [4.228, 3.232, 10.78], [8.226, 1.532, 11.56], [1.879, 1.569, 18.321], [9.705, 8.434, 11.646], [3.042, 3.081, 11.837], [9.516, 4.972, 9.802], [2.011, 4.146, 6.104], [0.099, 8.887, 12.957], [1.316, 8.785, 7.601], [4.153, 4.334, 8.056], [0.339, 0.867, 11.411], [5.995, 3.208, 6.047], [0.04, 7.7, 5.592], [4.352, 5.691, 7.197], [0.006, 3.9, 11.948], [3.297, 0.679, 18.313], [7.597, 3.036, 5.941], [9.241, 5.176, 5.702], [3.039, 10.178, 9.241], [9.376, 0.718, 10.796], [7.142, 7.01, 11.204], [9.753, 3.099, 7.413], [5.921, 8.106, 11.443], [5.626, 4.54, 5.182], [3.855, 8.33, 7.496], [4.02, 8.399, 5.866], [4.667, 7.1, 5.13], [5.421, 1.825, 5.443], [1.115, 1.322, 7.622], [5.63, 10.314, 10.177], [2.792, 3.655, 7.457], [5.012, 0.698, 7.793], [2.661, 8.774, 8.518], [3.067, 4.83, 5.062], [7.573, 7.458, 17.118], [8.626, 5.834, 8.758], [3.719, 7.136, 14.983], [7.181, 2.737, 17.336], [2.064, 1.921, 23.937], [4.015, 5.988, 18.229], [3.727, 9.724, 19.819], [5.503, 0.276, 20.31], [7.314, 8.319, 23.51], [2.062, 5.732, 22.414], [0.313, 8.32, 23.512], [0.314, 3.068, 23.512], [7.314, 6.846, 22.122], [5.257, 8.395, 19.572], [0.313, 9.57, 21.927], [5.653, 2.996, 19.83], [0.314, 1.597, 22.122], [5.564, 7.174, 23.936], [0.314, 4.32, 21.929], [5.916, 6.925, 18.403], [9.061, 9.613, 23.883], [5.664, 2.987, 11.417], [1.73, 2.645, 19.567], [6.021, 0.364, 15.765], [9.062, 1.921, 23.936], [9.422, 2.698, 16.078], [3.814, 8.319, 23.513], [7.312, 1.596, 22.122], [7.19, 9.164, 16.12], [5.563, 5.732, 22.414], [7.072, 10.362, 18.037], [1.998, 0.175, 20.43], [5.606, 5.603, 20.278], [2.279, 8.281, 19.666], [2.063, 7.172, 23.938], [0.009, 7.771, 18.607], [5.562, 0.483, 22.411], [9.063, 7.172, 23.937], [4.464, 2.461, 15.742], [2.127, 5.392, 20.165], [3.811, 4.318, 21.931], [1.911, 6.692, 18.318], [7.313, 9.57, 21.926], [0.465, 9.483, 19.741], [3.811, 9.569, 21.928], [0.607, 0.47, 18.32], [2.061, 9.614, 23.886], [2.062, 0.484, 22.412], [0.314, 6.847, 22.123], [9.063, 0.484, 22.411], [5.563, 1.923, 23.936], [5.562, 4.364, 23.888], [9.071, 10.297, 20.127], [9.065, 5.399, 20.253], [7.313, 3.068, 23.512], [3.813, 1.596, 22.123], [0.145, 6.189, 13.276], [3.813, 6.845, 22.126], [7.311, 4.319, 21.929], [2.06, 4.363, 23.889], [7.367, 3.94, 19.785], [9.063, 5.733, 22.413], [7.134, 9.498, 19.834], [1.548, 2.525, 17.031], [6.784, 7.989, 14.462], [7.774, 3.863, 15.774], [4.037, 4.408, 19.748], [9.063, 4.362, 23.885], [7.697, 7.632, 19.504], [0.415, 4.073, 16.398], [5.564, 9.614, 23.885], [0.243, 3.952, 19.92], [8.955, 6.424, 18.278], [3.813, 3.068, 23.513], [8.882, 10.031, 16.088], [9.134, 5.264, 16.46], [6.815, 2.787, 14.06], [2.37, 1.053, 11.424], [3.836, 4.506, 16.281], [5.334, 1.672, 17.752], [4.81, 0.941, 14.313], [3.588, 9.77, 15.136], [3.943, 3.414, 18.061], [5.161, 8.297, 16.869], [1.399, 7.629, 13.928], [2.491, 8.182, 17.017], [1.923, 5.526, 16.534], [5.945, 5.201, 15.441], [0.981, 4.015, 14.465], [8.873, 4.346, 13.906], [7.522, 3.354, 12.252], [5.568, 6.555, 13.905], [0.288, 5.134, 18.322], [8.967, 1.117, 17.526], [9.107, 2.853, 19.47], [7.174, 5.227, 18.287]]}, "structure_after_r2SCAN": {"cell_angstrom": [10.5, 10.5, 29.0], "elements": "O O O O O Si O Si O O O O Si O Si O Si O Si O O O O Si O Si Si Si O Si O O O Si O Si Si O Si Si O O Si O O Si O Si O O O O O O O Si Si O O O O Si O O O O O O Si O O Si O O O O Hf O Hf Hf Hf Hf O O O O O O O Hf O O O O O O Hf O Hf Hf O O O O O O Hf O O O O Hf O Hf O O O Hf O Hf O O O O Hf O O O O O Hf Hf Hf O O Hf Hf O O Hf O Hf Hf Hf O O O Dy Dy Dy Po O O O Po O O O O O Po Po O Dy O O", "tags": "1110100010101001100111111110100100011111110100100011001110100000010000101121112222212122212111212212111121221121212122222211221222121111121121121111111111111111111111", "positions_angstrom": [[3.929, 1.869, 9.846], [2.595, 7.67, 9.674], [6.633, 5.612, 11.982], [7.817, 4.798, 7.828], [1.559, 5.374, 10.38], [1.522, 1.25, 6.077], [5.402, 3.393, 7.571], [4.64, 0.647, 6.208], [5.948, 10.215, 12.96], [2.52, 8.545, 5.257], [4.163, 4.436, 9.662], [1.077, 5.396, 6.558], [4.495, 0.479, 9.259], [9.558, 6.74, 7.789], [8.636, 4.002, 6.672], [9.0, 9.552, 10.78], [1.678, 6.937, 10.773], [3.071, 0.876, 5.963], [10.462, 2.067, 8.431], [2.361, 7.135, 12.253], [0.202, 7.577, 10.7], [7.578, 6.686, 9.674], [3.672, 9.884, 11.85], [0.362, 4.295, 10.404], [9.417, 1.111, 9.176], [10.325, 4.392, 13.439], [5.269, 9.564, 11.638], [1.106, 8.886, 5.975], [8.415, 7.448, 12.055], [4.436, 5.568, 5.576], [0.708, 10.421, 5.514], [0.761, 2.953, 9.571], [4.964, 9.688, 5.575], [10.241, 6.297, 6.37], [1.336, 2.779, 5.472], [3.517, 7.674, 16.028], [4.178, 3.235, 10.787], [8.132, 1.394, 11.513], [1.645, 0.897, 18.21], [9.658, 8.378, 11.657], [2.937, 3.058, 11.779], [9.533, 4.933, 9.748], [2.011, 4.146, 6.104], [0.038, 8.803, 12.976], [1.316, 8.785, 7.601], [4.153, 4.334, 8.056], [0.268, 0.802, 11.428], [5.995, 3.208, 6.047], [0.04, 7.7, 5.592], [4.352, 5.691, 7.197], [-0.052, 3.865, 11.895], [3.076, 0.032, 18.179], [7.597, 3.036, 5.941], [9.241, 5.176, 5.702], [3.019, 10.206, 9.199], [9.328, 0.638, 10.762], [7.103, 6.97, 11.233], [9.753, 3.099, 7.413], [5.853, 8.037, 11.372], [5.626, 4.54, 5.182], [3.855, 8.33, 7.496], [4.02, 8.399, 5.866], [4.667, 7.1, 5.13], [5.421, 1.825, 5.443], [1.115, 1.322, 7.622], [5.595, 10.284, 10.179], [2.792, 3.655, 7.457], [5.012, 0.698, 7.793], [2.661, 8.774, 8.518], [3.067, 4.83, 5.062], [7.376, 6.881, 17.016], [8.626, 5.834, 8.758], [3.521, 6.338, 15.003], [6.976, 2.142, 17.227], [1.861, 1.224, 23.84], [3.834, 5.361, 18.172], [3.535, 9.07, 19.724], [5.298, -0.362, 20.185], [7.111, 7.622, 23.413], [1.859, 5.036, 22.318], [0.11, 7.623, 23.416], [0.111, 2.372, 23.415], [7.111, 6.149, 22.025], [5.083, 7.742, 19.533], [0.11, 8.874, 21.831], [5.455, 2.347, 19.706], [0.111, 0.9, 22.026], [5.362, 6.477, 23.839], [0.111, 3.623, 21.833], [5.725, 6.295, 18.34], [8.858, 8.916, 23.786], [5.56, 3.035, 11.523], [1.508, 1.975, 19.455], [5.599, -0.312, 15.814], [8.859, 1.224, 23.839], [9.198, 2.17, 15.934], [3.611, 7.622, 23.416], [7.109, 0.899, 22.025], [6.949, 8.59, 16.081], [5.36, 5.035, 22.317], [6.91, 9.774, 17.953], [1.803, -0.488, 20.319], [5.448, 4.916, 20.164], [2.104, 7.628, 19.554], [1.86, 6.475, 23.842], [-0.182, 7.123, 18.54], [5.359, -0.214, 22.315], [8.86, 6.475, 23.841], [4.337, 1.957, 15.566], [1.926, 4.718, 20.075], [3.608, 3.622, 21.834], [1.69, 6.009, 18.282], [7.11, 8.873, 21.829], [0.259, 8.834, 19.658], [3.608, 8.872, 21.832], [0.372, -0.199, 18.221], [1.858, 8.917, 23.79], [1.86, -0.213, 22.316], [0.111, 6.15, 22.026], [8.86, -0.213, 22.314], [5.36, 1.226, 23.84], [5.36, 3.667, 23.792], [8.878, 9.642, 20.066], [8.842, 4.728, 20.15], [7.11, 2.371, 23.416], [3.61, 0.9, 22.026], [0.125, 5.991, 13.468], [3.61, 6.148, 22.029], [7.108, 3.622, 21.832], [1.857, 3.666, 23.792], [7.161, 3.312, 19.669], [8.86, 5.036, 22.316], [6.948, 8.869, 19.744], [1.279, 1.84, 16.924], [6.325, 7.587, 14.347], [7.586, 3.392, 15.751], [3.838, 3.758, 19.642], [8.86, 3.665, 23.789], [7.501, 6.992, 19.411], [0.244, 3.466, 16.318], [5.361, 8.917, 23.789], [0.034, 3.274, 19.833], [8.768, 5.808, 18.202], [3.61, 2.371, 23.417], [8.622, 9.476, 15.925], [9.017, 4.734, 16.39], [6.82, 2.548, 13.979], [2.29, 1.038, 11.3], [3.704, 3.991, 16.181], [5.135, 1.085, 17.731], [4.423, 0.291, 14.362], [3.274, 8.896, 14.935], [3.725, 2.797, 17.94], [4.894, 7.667, 16.866], [1.306, 7.534, 13.95], [2.187, 7.494, 16.896], [1.773, 4.839, 16.555], [5.812, 4.761, 15.38], [0.814, 3.583, 14.393], [8.777, 4.151, 13.838], [7.508, 3.212, 12.24], [5.332, 6.002, 13.811], [0.075, 4.481, 18.266], [8.773, 0.556, 17.373], [8.893, 2.201, 19.344], [6.991, 4.589, 18.125]]}, "notes_on_the_results": {"known_limit": "Where our DFT code holds a lanthanide's 4f shell in the core, it uses pslibrary's PAW files with an added f projector. That projector was set by agreement with VASP, so a repeat in VASP isn't wholly independent. "}, "run_times": ["melt and quench of 2 cells with the learned potential PET-MAD, 64 runs (166 atoms): 2,064 to 7,037 s each on 4 vCPUs (AMD EPYC, Intel Xeon).", "r²SCAN relaxation in our DFT code, 128 runs (166 atoms): 518 to 2,985 s each on 16 vCPUs (AMD EPYC, Intel Xeon).", "HSE06 single point in our DFT code, 4 runs (166 atoms): 875 to 1,582 s each on 16 vCPUs (AMD EPYC, Intel Xeon)."]}